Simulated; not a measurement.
{"formula": "CaLa2Ag3", "space_group": "P4/mmm", "property": "optical response and colour of a metal", "method": {"name": "r²SCAN", "program": "dft", "known_error": "In our tests on 21 metals, its reflectance near 633 nm missed the measured one by 4 percentage points in the median, but by 19 to 28 in copper, TiN and AuAl₂, and in an earlier test by 38 in VN."}, "notes": ["The spectrum is that of independent particles, without local fields or spin–orbit coupling. The free electrons' damping isn't calculated, but taken as 0.1 eV. The transitions between bands are smeared by 0.1 eV, and their lifetimes, which would smooth peaks and dips, are left out.", "A reflectance is a flat surface's at normal incidence, and the colour is that of its mirror reflection in daylight. They and ε are means over polarisations. The film is free-standing and has that mean ε, and the sunlight is AM1.5G. The sphere is far smaller than the wavelength, and a value for a range is a mean over photon energy.", "r²SCAN puts the filled d bands of Ag too high, so any transitions from them begin too low, in a true metal by some tenths of an eV. r²SCAN misplaces the f levels of La, so the transitions from or to them are unreliable.", "The lowest plasmon is taken as the first energy at which ε₁ rises through zero with an ε₂ under 2, or under 5 if that zero is sharp. The strongest peak of energy loss can lie far higher. Over 8 eV ε₁ often grazes zero, so the plasmon can be many eV wide, and another zero could have counted. Its energy hasn't been tested against measurement."], "values": {"unscreened_plasma_energy_of_free_electrons_eV": 4.35, "least_unscreened_plasma_energy_over_polarisations_eV": 3.67, "polarisation_of_plasmon_and_onset": "across c", "lowest_plasmon_eV": 10.57, "interband_onset_eV": null, "reflectance_percent": {"450 nm": 42, "550 nm": 52, "633 nm": 55, "650 nm": 56}, "permittivity_at_633_nm": {"ε1": -4.9, "ε2": 10}, "interband_ε2": {"0.5 eV": 54, "0.75 eV": 41, "1 eV": 28, "1.25 eV": 19, "1.5 eV": 12, "2 eV": 9.8, "3 eV": 7.1, "5 eV": 5.4}, "plasmonic_quality_−ε1/ε2_at_633_nm": 0.47, "colour_CIELAB": {"L*": 77, "a*": -1, "b*": 9, "C*": 9}, "sunlight_absorbed_by_an_opaque_piece_percent": 39, "daylight_through_a_10_nm_film_percent": 41, "width_of_hyperbolic_range_eV": 0.0, "absorption_of_a_small_sphere_in_water_um2_per_um3": {"400 to 700 nm": 30, "700 to 1350 nm": 7.3}, "mean_interband_ε2_from_800_to_2500_nm": 29}, "structure": {"cell": {"a": 3.749, "c": 11.471}, "sites": [["Ca", "1a", 0, 0, 0], ["La", "2g", 0, 0, 0.3279], ["Ag", "1d", 0.5, 0.5, 0.5], ["Ag", "2h", 0.5, 0.5, 0.1619]], "relaxed_in": "r²SCAN", "starting_structure": "a calculated one from the Alexandria database"}, "ground_state": {"method": "r²SCAN", "program": "dft", "energy_above_hull_meV_per_atom": 23, "magnetic_order": "none"}, "notes_on_the_results": {"notes": ["The free electrons' plasma energy is 4.35 eV (4.7 across c and 3.7 along c). The plasmon is given for light polarised across c, where the crystal conducts best. That polarisation's ε₁ first rises through zero at 3.78 eV, but with an ε₂ of 5.1 that is too damped to count as a plasmon. The lowest zero that is sharp, or has little loss, is the plasmon at 10.57 eV.", "For light polarised across c, the ε₂ of the transitions between bands is already over 1 at 0.3 eV, the lowest energy that is looked at, so no onset is given. A clear window, in which it stays under 1 just above the plasmon, is looked for only where the plasmon lies under 5 eV.", "The absorption of a small sphere of it in water has no strong, clear peak between 0.5 and 5 eV, but rises to 68 μm² per μm³ by 5 eV. The sphere's plasmon needs ε₁ near −3.5 and a small ε₂.", "From 4.94 eV to 5.63 eV, ε₁ is negative for one polarisation and positive for another, and that is the widest of several such stretches. But to count as hyperbolic it has to be larger in size than ε₂ in both, and no such range is 0.05 eV wide. Within that stretch it comes nearest at 5.36 eV, where ε is −0.74 + 5.3i across c and 0.72 + 5.1i along c."]}, "run_times": {"this_property": ["r²SCAN single point with independent-particle optics (6 atoms, 384 k-points, 192-point k-mesh for the optics, 121 bands, k·p interpolation between the k-points): 38 s on 4 vCPUs (Intel Xeon)."]}}